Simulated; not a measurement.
{"formula": "ZrTa5", "space_group": "Cmmm", "property": "orbital make-up of the electronic states", "method": {"name": "r²SCAN, with Löwdin's projections of the states", "program": "our DFT code", "known_error": "In our tests on 61 crystals, our DFT code and VASP agreed within 0.05 eV on a centre and 1 point on a share nine times in ten, but another choice of orbitals often changes a share by 10 to 60% of itself, and typically moves a centre by 0.1 eV, or by 0.3 for an early metal's d and 0.7 for a metal's p."}, "notes": ["Our DFT code projects the states on free atoms' orbitals, made orthogonal by Löwdin's method, and our own script averages over energy, so counts and shares are approximate.", "A shell's centre is the mean energy of the middle 80% of its filled states, over all its element's atoms, and its marks are the means around their 10% and 90% points. Its count includes its share of the bonds, so a formally empty shell has one too.", "Energies are from the Fermi level, and states are counted down to −17 eV. A shell may have gaps between its marks, so its centre is a mean and needn't be a level. Weight in a distant band can pull a mark far out, and the centre too.", "Densities of states are of both spins, and are converged to about 5%, except beside narrow peaks and in dips. Those at the Fermi level are averaged over about 0.1 eV, so beside a steep edge they take in its tail.", "The rest of the states lies in shells that aren't named, such as most elements' outer s, or in no orbital, as between the atoms. Most metals' empty p shells aren't projected on, so their neighbours' counts and shares take in part of that weight.", "These states are calculated without spin–orbit coupling, which would split Ta 5d."], "values": {"filled_shells": {"Zr 4d": {"electrons_per_atom": 3.2, "centre_eV": -1.57, "lower_mark_eV": -3.6, "upper_mark_eV": -0.2}, "Ta 5d": {"electrons_per_atom": 4.0, "centre_eV": -1.63, "lower_mark_eV": -3.6, "upper_mark_eV": -0.3}}, "states_at_the_fermi_level_per_eV_per_atom": 1.46, "mean_states_per_eV_per_atom_in_ranges_from_the_fermi_level": {"−1.5 to 0 eV": 1.57, "−0.3 to 0 eV": 1.66, "0 to 0.3 eV": 1.25, "0 to 1.5 eV": 0.7}, "shares_at_the_fermi_level_percent": {"Ta 5d": 70, "Zr 4d": 14, "the rest": 16}, "states_at_the_fermi_level_per_eV_per_atom_of_its_element": {"Zr 4d": 1.22, "Ta 5d": 1.23}}, "structure": {"cell": {"a": 3.333, "b": 14.181, "c": 4.759}, "sites": [["Zr", "2a", 0, 0, 0], ["Ta", "2c", 0.5, 0, 0.5], ["Ta", "4i", 0, 0.3276, 0], ["Ta", "4j", 0, 0.168, 0.5]], "relaxed_in": "r²SCAN", "starting_structure": "a calculated one from the Alexandria database"}, "ground_state": {"method": "r²SCAN", "program": "our DFT code", "energy_above_hull_meV_per_atom": 107, "magnetic_order": "none"}, "notes_on_the_results": {"notes": ["Within 1.5 eV of the Fermi level the density of states, per eV and atom and averaged over about 0.1 eV, is highest (1.88) at −1.35 eV. It stays above half of that from −1.58 to +0.42 eV, which reaches beyond those 1.5 eV. Within 1.5 eV of the Fermi level it is lowest (0.27) at +1.35 eV."]}, "run_times": {"this_property": ["Our DFT code, r²SCAN single point with density of states (6 atoms, 968 k-points, 5,600-point k-mesh for the density of states): 14 s on 16 vCPUs (AMD EPYC)."]}}